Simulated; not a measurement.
{"formula": "Zn2GeF6", "space_group": "P-31m", "property": "band gap", "method": {"name": "HSE06, without phonons or spin–orbit coupling, but for the values that name the coupling", "program": "dft", "known_error": "In our tests on ten ionic halides to which it gave 4 to 6 eV, HSE06 was 1.1 to 2.6 eV narrower than the measured band gap."}, "notes": ["HSE06's band edges were sought on its k-mesh, at points where the ground state's bands lie at or near their edges, and where its own levels pointed to a narrower gap. So a place that symmetry doesn't fix is usually taken from those bands, and is only rough.", "Coordinates of k are in the reciprocal axes of the conventional cell."], "structure": {"cell": {"a": 5.279, "c": 4.768}, "sites": [["Zn", "2c", "1/3", "2/3", 0], ["Ge", "1b", 0, 0, 0.5], ["F", "6k", 0.351, 0, 0.2282]], "relaxed_in": "r²SCAN", "starting_structure": "a calculated one from the Alexandria database"}, "values": {"band_gap_eV": 4.91, "gap_type": "indirect", "valence_top_at": "near k = (0.66, −0.33, 0.24)", "conduction_bottom_at": "A", "least_direct_gap_eV": 5.35, "least_direct_gap_at": "A", "band_gap_with_spin_orbit_eV": 4.9}, "ground_state": {"method": "r²SCAN", "program": "dft", "energy_above_hull_meV_per_atom": 108, "band_gap_eV": 3.86, "magnetic_order": "none"}, "notes_on_the_results": {"notes": ["The gap with spin–orbit coupling is HSE06's, less the 0.01 eV that the coupling takes from the gap in r²SCAN on this structure."]}, "run_times": {"this_property": ["HSE06 single point with band energies (9 atoms, 4×4×4 k-mesh, bands at 2 k-points): 13 s on 16 vCPUs (AMD EPYC).", "r²SCAN+SOC single point with band energies (9 atoms, 96 k-points, with a search for the band edges over many further k-points): 5 s on 16 vCPUs (AMD EPYC).", "Together these used 4.8 vCPU-minutes.", "Of these, the runs added for a study of the band edges with spin–orbit coupling (methods run: r²SCAN+SOC) used 80 vCPU-seconds.", "A calculation may also rest on runs that weren't added for it."]}}